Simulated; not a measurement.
{"material": "amorphous Al₄₁La₃₀Y₂₁Hf₈ oxide", "nominal_atomic_percent": {"Al": 16.14, "Hf": 3.15, "La": 11.81, "O": 60.63, "Y": 8.27}, "how_its_cells_were_made": "The learned potential PET-MAD-S 1.6 cooled 6 melts of about 100 atoms (starting temperature 3600 to 4300 K) at 80 to 95 K/ps, with its pressure corrected to DFT's, to 45% of their starting temperature, and then to 300 K in a few ps. VASP, in r²SCAN+rVV10 without spin, then relaxed each glass's atoms and volume at 0 K. Springs kept the hot anions from pairing. So fast a quench leaves more disorder than a real glass has, and the composition may really crystallise or unmix.", "cell": "Number 3 of 6. One cell's values scatter about the glass's.", "atoms_in_the_cell": {"Al": 16, "Hf": 3, "La": 11, "O": 60, "Y": 9}, "structure": {"method": "A learned potential's quench, last relaxed in r²SCAN+rVV10 by our DFT code.", "cubic_cell_side_angstrom": 11.104, "positions_angstrom": {"Al": [[6.78, 6.48, 0.64], [7.49, 3.22, 7.5], [4.43, 1.53, 0.67], [1.51, 8.92, 10.87], [6.49, 2.3, 4.88], [7.7, 9.23, 7.17], [7.58, 8.97, 1.92], [10.05, 10.11, 0.24], [9.27, 4.66, 0.64], [6.45, 10.22, 4.73], [1.12, 1.3, 0.75], [3.0, 9.98, 5.27], [2.68, 0.33, 9.59], [7.51, 6.13, 7.18], [4.97, 6.2, 8.81], [1.55, 1.39, 6.89]], "Hf": [[2.59, 3.56, 9.67], [0.75, 4.59, 6.57], [10.78, 10.17, 8.3]], "La": [[10.07, 6.73, 9.44], [3.65, 6.76, 0.77], [9.4, 1.23, 5.97], [4.12, 10.08, 2.29], [7.76, 1.34, 1.8], [5.58, 9.51, 9.96], [6.26, 3.54, 10.13], [6.2, 7.06, 4.03], [2.23, 7.52, 7.75], [9.1, 4.47, 4.27], [10.3, 2.67, 9.53]], "O": [[9.78, 9.32, 9.81], [4.15, 10.87, 8.93], [2.91, 4.67, 0.27], [5.91, 5.64, 1.92], [10.4, 3.48, 5.83], [6.48, 10.18, 7.92], [7.97, 4.76, 8.21], [10.58, 4.81, 10.61], [5.83, 5.91, 10.32], [4.17, 2.42, 10.23], [5.75, 6.05, 7.24], [1.58, 6.5, 2.12], [1.43, 10.14, 9.53], [5.77, 2.77, 7.71], [3.97, 1.64, 2.41], [2.35, 10.61, 3.74], [10.1, 4.89, 2.17], [11.01, 6.15, 4.55], [4.75, 10.22, 5.07], [9.27, 0.98, 3.57], [0.61, 0.96, 5.27], [11.09, 0.97, 7.78], [8.51, 3.12, 0.26], [7.68, 3.19, 5.8], [1.18, 7.43, 10.01], [5.82, 2.7, 1.01], [10.63, 8.89, 4.04], [8.59, 10.16, 1.15], [1.16, 2.81, 11.0], [2.17, 2.97, 6.19], [2.63, 4.09, 3.31], [3.13, 8.97, 0.42], [10.95, 6.25, 7.34], [10.69, 0.64, 0.09], [6.98, 2.98, 3.35], [6.57, 9.92, 3.02], [6.87, 0.67, 5.4], [8.13, 6.17, 5.52], [6.41, 8.2, 0.8], [0.4, 8.81, 7.18], [4.76, 2.52, 5.02], [8.46, 2.02, 8.26], [3.82, 4.86, 8.64], [7.23, 8.87, 5.51], [4.19, 7.7, 9.13], [0.23, 9.18, 1.04], [2.26, 1.72, 8.6], [5.48, 0.07, 0.56], [4.13, 7.72, 2.97], [2.84, 0.19, 6.45], [2.68, 0.59, 0.27], [2.7, 8.3, 5.56], [0.97, 1.73, 2.42], [8.3, 7.56, 2.67], [4.75, 5.37, 4.55], [9.22, 10.09, 6.97], [2.46, 5.64, 6.23], [8.2, 7.64, 7.83], [0.95, 4.02, 8.45], [8.39, 6.09, 0.18]], "Y": [[2.65, 6.49, 4.16], [4.91, 3.78, 2.8], [1.21, 4.3, 1.65], [0.07, 10.93, 3.47], [5.0, 0.59, 7.11], [10.05, 7.73, 5.81], [2.5, 1.93, 4.09], [10.64, 7.31, 2.57], [4.24, 4.26, 6.4]]}}, "density": {"method": "The volume that VASP's r²SCAN+rVV10 gave after the learned potential's quench.", "known_error": "It was 4% from the measured density (root mean square) in 45 oxide glasses and dense films.", "g_per_cm3": 5.16}, "thermal_conductivity": {"method": "Calculated by the harmonic theory of Allen and Feldman, in r²SCAN+rVV10 without spin, by our plane-wave PAW DFT code. That relaxed the cell's atoms again at its volume, to 0.003 eV/Å, and found its force constants by perturbation theory, at 500 eV and Γ. They were interpolated to 4×4×4 wavevectors, with the long-ranged forces of the Born charges. A mode's diffusivity sums its couplings to the others by the heat flux, and we gave that sum's delta function a Gaussian's standard deviation of 1.1 meV, which is four spacings of the lower half of the modes. The modes have Bose–Einstein statistics, and the structure is frozen at every temperature. Anharmonicity, the long free paths of sound waves, any electrons' heat and a film's interfaces are left out.", "known_error": "It usually reads low, and it failed its check on films. For about 55 bulk oxide glasses at room temperature, it gave a median 0.8 of the measured value, and 0.65 to 1.1 for eight in ten. About a quarter of those were measured as diffusivities, which we multiplied by our own heat capacities. For 19 oxide and nitride films the median was 0.8 too, but that range was 0.5 to 1.6, and it predicted the changes between one laboratory's films no better than assuming none. In–Zn and In–Ga–Zn oxides read 0.45 to 0.75, and no oxide of Hf or Zr could be checked. Other temperatures are nearly unchecked, and the cold values can be much lower still, as Si₃N₄'s was at 100 K.", "at_300_k_w_per_m_k": 0.804, "along_x_y_and_z_at_300_k_w_per_m_k": [0.775, 0.825, 0.811], "by_temperature_w_per_m_k": {"100 K": 0.405, "150 K": 0.562, "200 K": 0.672, "250 K": 0.75, "300 K": 0.804, "400 K": 0.872, "500 K": 0.909, "600 K": 0.932}}, "dielectric_response": {"method": "Perturbation theory in r²SCAN+rVV10 by our DFT code, on a shifted 2×2×2 mesh, with the ions' part from the harmonic modes at Γ. One soft mode can dominate that part in a cell.", "known_error": "These weren't themselves checked against measurements. In 356 oxide cells both constants were a median 2% above those of a method in VASP, whose static constant erred by about 25% against measured oxides. That one was 1.6 to 1.8 times too high for five of nine films with much La or Zr, and only 0.4 to 0.6 of the four highest measured constants, those of Nb₂O₅, SrTa₂O₆, LaLuO₃ and a bismuth borate.", "electronic_dielectric_constant": 3.59, "static_dielectric_constant": 15.4, "mean_born_charges_e": {"Al": 2.66, "Hf": 4.57, "La": 4.02, "O": -2.23, "Y": 3.67}}, "run_times": ["r²SCAN+rVV10 relaxation, perturbation theory with a field and Allen–Feldman sums in our DFT code (99 atoms): 669 s on 16 vCPUs (AMD EPYC)."]}